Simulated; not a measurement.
{"formula": "K3LiZr3S8", "space_group": "R-3m", "property": "effective masses", "method": {"name": "r²SCAN without spin–orbit coupling or phonons, as the bare bands' conductivity masses, averaged over each edge's carriers at 300 K", "program": "The DFT code and BoltzTraP2 26.3.1", "known_error": "In our tests against HSE06 with spin–orbit coupling, r²SCAN's mean masses were 8% off for the electrons of 12 semiconductors and 13% off for the holes of nine, which were mostly too light."}, "notes": ["A carrier's mass is the harmonic mean over directions.", "The distance to the next band is the least at one k-point, among the states within 0.1 eV of the edge.", "Coordinates of k are in the reciprocal axes of the conventional cell.", "The remaining notes are on the crystal's structure and ground state.", "The gap in r²SCAN is typically 20 to 30% too narrow, by our tests."], "values": {"electron_mass_mₑ": 0.88, "electron_masses_by_direction_mₑ": {"in the ab plane": 0.67, "along c": 2.2}, "electron_density_of_states_mass_mₑ": 2.1, "effective_density_of_conduction_states_at_300_K_per_cm3": 7.8e+19, "conduction_bottom_at": "Γ", "distance_to_the_next_conduction_band_eV": 0.0, "hole_mass_mₑ": 1.3, "hole_masses_by_direction_mₑ": {"in the ab plane": 0.91, "along c": 5.4}, "hole_density_of_states_mass_mₑ": 3.3, "effective_density_of_valence_states_at_300_K_per_cm3": 1.5e+20, "valence_top_at": "zone-boundary point k = (0, 0.5, 1)", "distance_to_the_next_valence_band_eV": 0.28}, "structure": {"cell": {"a": 7.566, "c": 22.065}, "sites": [["K", "9d", 0.5, 0, 0.5], ["Li", "3a", 0, 0, 0], ["Zr", "9e", 0.5, 0, 0], ["S", "6c", 0, 0, 0.2669], ["S", "18h", 0.1598, 0.8402, 0.6034]], "relaxed_in": "r²SCAN", "starting_structure": "a calculated one from the Alexandria database"}, "ground_state": {"method": "r²SCAN", "program": "dft", "energy_above_hull_meV_per_atom": 28, "magnetic_order": "none"}, "notes_on_the_results": {"notes": ["Two bands meet at the conduction bottom, to within 5 meV."]}, "run_times": {"this_property": ["r²SCAN single point with band energies (15 atoms, 25 k-points, bands at 28 k-points): 25 s on 4 vCPUs (Intel Xeon).", "r²SCAN single point with band energies, 5 runs (15 atoms, 25 k-points): from 18 s (bands at 180 k-points) to 47 s (bands at 320 k-points) on 16 vCPUs (Intel Xeon), summing to 2.3 min.", "BoltzTraP2, band interpolation and Boltzmann transport (15 atoms, 6 bands, 531 irreducible k-points): 14 s on 4 vCPUs (AMD EPYC).", "Together these used 39 vCPU-minutes."]}}